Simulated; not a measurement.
{"formula": "K2ZnS2", "space_group": "Ibam", "property": "band gap", "method": {"name": "HSE06, without phonons or spin–orbit coupling, but for the values that name the coupling", "program": "dft", "known_error": "In our tests on 150 semiconductors to which it gave 1 to 4 eV, HSE06 missed the measured gap by 0.3 eV on average, and was up to about 1 eV too narrow in ionic ones."}, "structure": {"cell": {"a": 6.643, "b": 12.581, "c": 6.132}, "sites": [["K", "8j", 0.1677, 0.3542, 0], ["Zn", "4a", 0, 0, 0.25], ["S", "8j", 0.1896, 0.1028, 0]], "relaxed_in": "r²SCAN+rVV10", "starting_structure": "a calculated one from the Materials Project"}, "values": {"band_gap_eV": 3.91, "gap_type": "direct", "valence_top_at": "Γ", "conduction_bottom_at": "Γ", "least_direct_gap_eV": 3.91, "band_gap_with_spin_orbit_eV": 3.9}, "measured": ["Measured: band gap 3.9 eV (powder, diffuse reflectance).", "Measured: optical gap 3.9 eV (powder, diffuse reflectance)."], "ground_state": {"method": "r²SCAN+rVV10", "program": "dft", "energy_above_hull_meV_per_atom": 0, "band_gap_eV": 3.3, "magnetic_order": "none"}, "notes_on_the_results": {"notes": ["The gap with spin–orbit coupling is HSE06's, less the 0.01 eV that the coupling takes from the gap in r²SCAN on this structure."]}, "run_times": {"this_property": ["HSE06 single point with band energies (10 atoms, 3×3×3 k-mesh, bands at 5 k-points): 15 s on 16 vCPUs (Intel Xeon).", "r²SCAN single point, 2 runs (10 atoms): 7 s (32 k-points) and 9 s (147 k-points) on 4 vCPUs (Intel Xeon).", "r²SCAN single point with band energies, 2 runs (10 atoms, 32 k-points): 12 s (bands at 4 k-points) and 15 s (bands at 62 k-points) on 4 vCPUs (Intel Xeon).", "r²SCAN+SOC single point with band energies (10 atoms, 32 k-points, with a search for the band edges over many further k-points): 6 s on 16 vCPUs (AMD EPYC).", "Together these used 8.5 vCPU-minutes.", "Of these, the runs added for a study of the band edges with spin–orbit coupling (methods run: r²SCAN, r²SCAN+SOC) used 4.5 vCPU-minutes.", "A calculation may also rest on runs that weren't added for it."]}}